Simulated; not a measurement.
{"title": "A matched pair for the selective deposition of P-doped Si: PCl₃, with no inhibitor, on bare Si and on Al₂O₃", "precursor": "PCl₃ [phosphorus trichloride]", "series": ["Selective deposition: each precursor, with no inhibitor, on two surfaces. The first is bare Si(100), with buckled dimers (p(2×2)), and the second is amorphous Al₂O₃ with 7.2 OH per nm²", "Selective deposition: PCl₃ [phosphorus trichloride], with no inhibitor, on two surfaces. The first is bare Si(100), with buckled dimers (p(2×2)), and the second is each member in turn"], "method": "Plane-wave PAW DFT, on periodic slabs. Learned potentials quenched any glass and proposed the poses and paths, and r²SCAN+rVV10 refined the lowest, so it gives the structures, bond lengths and charges. The other functionals' energies are single points on those structures, with hybrids only where the slab has a gap. A lower pose or path may exist, and only a few sorts of first reaction were searched.", "known_errors": "Such calculations failed our test of whether they predict a measured selectivity. A kinetic rule, which we fixed beforehand, turned their energies into a call of growth on one surface, on the other, or with no selectivity. It was right for 22 of 50 published cases (44%), where always saying “no selectivity” is right for 25. Of the 25 selective cases it got 6 and had 3 backwards, and it called 9 of the other 25 selective. Where all the functionals agreed it was right for 19 of 38. On 24 further cases it got 11, as does that same guess. This tests the slabs, the energies and that rule together, and says nothing of any one energy's accuracy. The simpler comparisons of rates that are given here weren't tested themselves, and neither they nor the methods' agreement should be read as a forecast of whether or where a film grows. Each surface is one small, ideal patch, which is taken to stay as it is. A rate is that of the most reactive site that was found, however scarce, so a face with few such sites can seem as reactive as one with many. Steps, grain boundaries, dirt, later reactions, the precursor's decomposition in the gas and the growth of nuclei are left out, so a ratio of first steps' rates isn't a film's selectivity. This method's transition states missed our check against measurements: r²SCAN+rVV10 put 18 of 19, mostly of small molecules on silicon and metals, lower against the gas than experiments do, and was off by 0.38 eV on average (76% of their mean size, or 3.7 decades in a rate at 250 °C), and rev-vdW-DF2 by 0.30 eV (59%). A second check judged r²SCAN+rVV10's mean errors by pass marks that we fixed beforehand. Its measurements are mostly of small molecules, and its desorptions mostly of weakly bound ones, near 200 K. The 55 free-energy barriers to desorption from metals were 22% off, mostly too high, which passes, but is no better than guessing one value for all (rev-vdW-DF2 was 30% off, mostly too low, and misses). Without Au and Ag r²SCAN+rVV10's error is 32%, which would miss. The 31 on bare oxides and graphite were 18% off, which passes (rev-vdW-DF2 was 29% off, and misses). The 20 prefactors of desorption were 1.5 decades off, mostly too high, which only just passes, but is no better than guessing one value for all. The 16 free-energy barriers to a first reaction on metals were 26% off, mostly too low, which misses (rev-vdW-DF2 was 26% off, mostly too low, and misses). The 14 free-energy barriers to a layer's decomposition on metals were 51% off, mostly too high, which misses, and is no better than guessing one value for all (rev-vdW-DF2 was 50% off, and misses). The worst was four times too high, in a perfect layer that left its fragments no free site, and 3 more layers gave no value. The 10 chances that a precursor reacts at a collision were 4.2 decades off, too high in 8, which misses, and is no better than guessing one value for all (rev-vdW-DF2 was 4.0 decades off, too high in 8, and misses). About half of those references are our estimates from the dose that saturates a face, whereas the calculation is for its best site. The 12 chances that H₂ or CH₄ reacts at a collision with a metal were 1.6 decades off, too high in 12, which passes (rev-vdW-DF2 was 1.0 decades off, too high in 10, and passes). The 43 full layers' densities were 27% off, which misses. On metals the outcome was right for 42 of 43 molecules that react on heating, and 18 of 27 that leave whole, which misses. Another 5 of its slowest cases hadn't ended. No rate was checked for a precursor of Mo, Ru or Hf, on a native oxide, or for any precursor on a layer. The Al₂O₃ slab isn't in its lowest form. The values here count from the slab as it was prepared, unless they say otherwise.", "definitions": "Energies are electronic ones, in eV, with no zero-point term. A binding energy, a top and a reaction energy count from the surface and the molecule apart, and are negative where they lie lower. A reaction's top is its highest saddle, or what stands in for one, and its products may lie higher still. Its barrier is that top above the whole molecule's bound state, as it's given. No barrier was searched between that state and the gas or a path's start, so the desorption barrier is taken as the binding's size. A reaction's values are those of the site where its path was followed, and its product may lie lower at another. A table of the fastest reaction's rates takes each method's own fastest at each temperature. A star marks what is bound to the surface, and ·H a molecule or ligand that has taken up a hydrogen.", "rates": {"about": "Rates are by transition-state theory, from each named method's energies on r²SCAN+rVV10's structures, with a value for each temperature. The spread is the range of the methods' logarithms. rev-vdW-DF2 and optB88-vdW are close kin, so their agreement shows little. Gases are ideal, with their translation, rigid rotation, symmetry number and spin. Calculated vibrations are r²SCAN+rVV10's harmonic ones, of the whole molecule and of the surface's light atoms that it engages. A small imaginary one counts as real, and any under 50 cm⁻¹ is raised to that. Estimated vibrations come from a rule of ours, which turns a gas's rigid motions into soft vibrations and is fitted to calculated ones, so their prefactors are only typical ones. On 919 calculated states, most of them outside that fit, it misses the free energy's thermal part by 12% on average (about 13-fold in a rate at 280 °C), and by far more with bulky ligands, so it's shifted to match a like calculated state where there is one. Every site is taken to cover 0.2 nm², to match the calculated one, to ignore its neighbours and to trap each molecule that strikes it while it's empty. Desorption follows from that by detailed balance. “At once” marks a constant over kT/h, about 10¹³ s⁻¹, where this theory fails and no spread is given. A reaction's rate is how fast an unreacted site is converted for good, if that were its only reaction. A product can fall back until its by-product leaves, or until a further step uses it up, which is assumed to take a second. Only the time that a site spends unreacted is counted, so a rate can exceed that step's. A reaction with no barrier, whose product lies below the bound molecule, is taken straight from the gas, with no wait as that molecule, so its rate is an upper limit. The rate includes the wait for a molecule, so it can't exceed the collisions, and methods that all reach that limit may still differ on the barrier. Tunnelling, other conformers and a weakly bound molecule's free gliding are left out, so the spread isn't the whole error. These are single steps on an ideal face, and not rates of growth.", "celsius": [400, 500, 600], "pressures_Pa": {"precursor": 10}}, "surfaces": {"bare Si": {"is": "bare Si(100), with buckled dimers (p(2×2))", "note": "The p(2×2) buckling stands in for the real face's closely related c(4×2).", "slab's_band_edges_from_the_vacuum_eV": {"r²SCAN+rVV10": {"highest_filled": -5.35, "lowest_empty": -4.9}, "HSE06-D3(BJ)": {"highest_filled": -5.51, "lowest_empty": -4.7}}}, "Al₂O₃": {"is": "amorphous Al₂O₃ with 7.2 OH per nm²", "note": "This is one patch of 1.1 nm² of one glass, whose sites differ from each other and from other patches'.", "slab's_band_edges_from_the_vacuum_eV": {"r²SCAN+rVV10": {"highest_filled": -6.72, "lowest_empty": -2.14}, "HSE06-D3(BJ)": {"highest_filled": -7.6, "lowest_empty": -1.92}}}}, "precursor_on_the_clean_surfaces": {"bare Si": {"cell": "1.18 nm², 72 atoms before the gas, 2×2 k-points and 510 eV", "whole_molecule": {"held_by": "1 bond between its P and the face's Si", "shortest_distances_Å": {"its P to the face's Si": 2.3}, "binding_energy_eV": {"r²SCAN+rVV10": -1.09, "rev-vdW-DF2": -0.92, "optB88-vdW": -0.97, "HSE06-D3(BJ)": -1.28, "spread": "0.36 eV (33%)"}, "vibrations": "calculated", "desorption": {"log10_prefactor_per_second_at_500_C": 16.4, "log10_rate_constant_per_second": {"r²SCAN+rVV10": [9.5, 10.4, 11.1], "rev-vdW-DF2": [10.8, 11.5, 12.1], "optB88-vdW": [10.4, 11.2, 11.8], "HSE06-D3(BJ)": [8.1, 9.2, 10.0], "spread": [2.7, 2.3, 2.1]}}}, "fastest_reaction_by_r²SCAN+rVV10_at_500_C": {"equation": "PCl₃ → PCl₂* + Cl*", "doubts": ["Some of these results are doubtful; see the notes after them."], "sort": "scission of its P–Cl bond", "reaction_energy_eV": {"r²SCAN+rVV10": -3.23, "rev-vdW-DF2": -2.98, "optB88-vdW": -3.13, "HSE06-D3(BJ)": -3.4, "spread": "0.42 eV (13%)"}, "vibrations": "calculated", "notes_on_the_results": {"doubts": ["No barrier was found on the path to its product, so its rate is an upper limit."]}}, "other_reactions": [{"equation": "PCl₃ → PCl* + Cl* + Cl*", "r²SCAN+rVV10": {"reaction_energy_eV": -3.91}, "notes_on_the_results": {"doubts": ["No path was found."]}}]}, "Al₂O₃": {"cell": "1.11 nm², 111 atoms before the gas, 1×1 k-points and 540 eV", "doubts": ["Some of these results are doubtful; see the notes after them."], "whole_molecule": {"held_by": "1 bond between its P and the face's O, 2 hydrogen bonds between its Cl and the face's H and 1 hydrogen bond between its P and the face's H", "shortest_distances_Å": {"its P to the face's O": 2.01, "its Cl to the face's H": 2.12, "its P to the face's H": 2.51}, "its_most_stretched_bond": "P–Cl, by 17%", "bader_charge_of_the_bound_molecule_e": -0.1, "binding_energy_eV": {"r²SCAN+rVV10": -0.79, "rev-vdW-DF2": -0.68, "optB88-vdW": -0.84, "HSE06-D3(BJ)": -0.9, "ωB97M-V": -0.77, "spread": "0.22 eV (28%)"}, "vibrations": "calculated", "desorption": {"log10_prefactor_per_second_at_500_C": 16.5, "log10_rate_constant_per_second": {"r²SCAN+rVV10": [11.9, 12.5, 13.0], "rev-vdW-DF2": [12.8, "at once", "at once"], "optB88-vdW": [11.6, 12.2, 12.7], "HSE06-D3(BJ)": [11.1, 11.8, 12.4], "ωB97M-V": [12.0, 12.6, 13.1], "spread": [null, null]}}}, "fastest_reaction_by_r²SCAN+rVV10_at_500_C": {"equation": "O–H* + PCl₃ → O–PCl₂* + HCl", "doubts": ["Some of these results are doubtful; see the notes after them."], "sort": "exchange of its Cl with the face's O–H", "lengths_at_its_top_Å": {"O–H, parting": 0.97, "P–Cl, parting": 2.28, "H–Cl, forming": 2.15, "P–O, forming": 1.92}, "barrier_eV": {"r²SCAN+rVV10": 0.82, "rev-vdW-DF2": 0.79, "optB88-vdW": 0.8, "HSE06-D3(BJ)": 0.85, "ωB97M-V": 0.89, "spread": "0.10 eV (12%)"}, "reaction_energy_with_the_by_product_in_the_gas_eV": {"r²SCAN+rVV10": -1.21, "rev-vdW-DF2": -1.03, "optB88-vdW": -1.18, "HSE06-D3(BJ)": -1.27, "ωB97M-V": -1.3, "spread": "0.27 eV (22%)"}, "desorption_barrier_of_the_by_product_eV": {"r²SCAN+rVV10": 0.5, "rev-vdW-DF2": 0.45, "optB88-vdW": 0.52, "HSE06-D3(BJ)": 0.51, "ωB97M-V": 0.47, "spread": "0.07 eV (14%)"}, "vibrations": "calculated", "log10_prefactor_per_second_at_500_C": 12.0, "notes_on_the_results": {"doubts": ["Another proposed path, which might be lower, came to nothing in DFT."]}}, "other_reactions": [{"equation": "PCl₃ → PCl₂(HO)* + Cl*, with what it took from the face in brackets", "doubts": ["Some of these results are doubtful; see the notes after them."], "r²SCAN+rVV10": {"reaction_energy_eV": -1.32}, "notes_on_the_results": {"doubts": ["No barrier was found.", "At 500 °C its product mostly falls back.", "Its product is a neutral PHOCl₂ with no bond to the face, which could desorb. That wasn't calculated, so its rate isn't that of anything's staying, and leaves out any escape before that product falls back.", "Its reaction energy is that of a lower form of the product, to which no way was calculated."]}}, {"equation": "PCl₃ → PCl₂* + Cl*", "doubts": ["Some of these results are doubtful; see the notes after them."], "notes_on_the_results": {"doubts": ["At 500 °C its product mostly falls back.", "Another proposed path, which might be lower, came to nothing in DFT.", "A path with a saddle 0.24 eV lower was passed over, for its poorer product or its other stages.", "Its reaction energy is that of a lower form of the product, to which no way was calculated."]}}], "notes_on_the_results": {"doubts": ["One of the face's protons moved to, or well towards, another atom under the bound molecule. The binding includes that, and no barrier to it was searched for."]}}}, "comparison": {"about": "These are calculated steps on ideal slabs, and no forecast of whether or where a film grows, even where the methods agree. A rule that we built on such steps called 22 of 50 published cases of selective deposition rightly (44%), where always saying “no selectivity” gets 25. What follows comes from the same states as the rates above. The precursor's uptake is how often an empty site gains it for at least a second. Where the bound molecule stays that long, every collision is assumed to count, less any that a calculated saddle before that state turns back. Otherwise it's the collisions times the chance of its likeliest reaction that leaves its central atom there. It has a range where a product can fall back or carry that atom off, or where the whole molecule, if it ignored its neighbours, would fill most sites but leaves within a second, as the further step that uses that state up takes a second or no time. Where r²SCAN+rVV10 has a by-product leave within that second, its calculated exit is the further step, and gives no range.", "log10_of_the_precursor's_uptake_on_bare Si_over_that_on_Al₂O₃": {"r²SCAN+rVV10": ["0.0 to 6.1", "0.0 to 5.9", "0.0 to 5.8"], "rev-vdW-DF2": ["0.0 to 6.7", "0.0 to 6.5", "-0.3 to 6.0"], "optB88-vdW": ["0.0 to 5.6", "0.0 to 5.5", "0.0 to 5.3"], "HSE06-D3(BJ)": ["0.0 to 5.6", "0.0 to 5.4", "0.0 to 5.3"], "spread": [1.1, 1.1, 0.7]}, "at_500_C": "By r²SCAN+rVV10, on bare Si the precursor is taken up by reacting (PCl₃ → PCl₂* + Cl*), at about 10^4 s⁻¹. On bare Si DFT didn't search for a barrier on the way to that path's start, so the rate may be too high. On Al₂O₃ the precursor is taken up by reacting (O–H* + PCl₃ → O–PCl₂* + HCl), at about 10^-2 s⁻¹, or at about 10^4 s⁻¹ if the product of another path (PCl₃ → PCl₂(HO)* + Cl*, with what it took from the face in brackets), which can fall back or desorb, is used up at once. On Al₂O₃ that reaction may have an easier way than the one that is given, so the rate may be too low. Its calculated uptake is left undecided between the two by all 4 methods."}, "run_times": {"about": "Measured hours of all the calculations that this pair draws on, most of which other records share. A card is a GPU.", "programs": ["dft", "dft", "PET-MAD-S 1.6.0", "simple-dftd3 1.7"], "r²SCAN+rVV10": {"core_hours": 103.81}, "rev-vdW-DF2": {"core_hours": 4.38}, "optB88-vdW": {"core_hours": 4.45}, "HSE06-D3(BJ)": {"core_hours": 15.73}, "ωB97M-V": {"core_hours": 27.18, "card_hours": 0.01}, "searches, and other runs": {"core_hours": 126.81, "card_hours": 0.14}}}